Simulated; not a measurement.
{"formula": "BaCaSn2O6", "space_group": "Pmn2_1", "property": "surface energy and band edges", "of": {"face": "(1 0 0)", "terminations": ["O, with O at 0.11 Å and 2 Sn at 0.37 Å beneath it as cut", "BaCaO2, with O at 1.65 Å beneath it as cut"]}, "method": {"name": "r²SCAN on a slab, with HSE06 for the band edges that are marked so", "program": "dft", "known_error": "In our tests on ten faces, ionisation energies were on average 0.4 eV off in HSE06 and 0.8 in r²SCAN, and up to 1.1 and 1.7 too low (MgO), and seven faces' affinities 0.3 and 0.4 eV off on average, and up to 0.9 and 1.2; the surface energy is untested."}, "notes": ["The band edges are the crystal's own, and leave out the face's states in the gap, which either side may hold.", "The slab's two sides differ, so its energy and stress are their means, and any pair of numbers is in the order of the terminations.", "The slab is bare and stoichiometric. A learned potential (PET-OMat) chose its cut and starting positions, from which r²SCAN relaxed it, with its middle held. A reconstruction may have been missed.", "The values leave out spin–orbit coupling.", "The remaining notes are on the crystal's structure and ground state.", "The gap of an oxide of Zn, Cd, In or tetravalent Sn in r²SCAN is often half the real one."], "values": {"mean_surface_energy_J_per_m2": 1.21, "ionisation_energy_eV": [6.29, 4.38], "electron_affinity_eV": [3.86, 1.94], "ionisation_energy_hse06_eV": [6.93, 5.11], "electron_affinity_hse06_eV": [3.58, 1.77], "filled_surface_states_above_valence_top_eV": 0.18, "empty_surface_states_below_conduction_bottom_eV": 0.9, "mean_tensile_surface_stress_averaged_over_directions_N_per_m": 2.2, "outer_atoms_move_out_from_slab_middle_A": [{"O": -0.08}, {"Ba": 0.06, "Ca": -0.37, "O": -0.01}]}, "structure": {"cell": {"a": 8.077, "b": 5.786, "c": 5.717}, "sites": [["Ba", "2a", 0, 0.2429, 0], ["Ca", "2a", 0, 0.702, 0.4816], ["Sn", "4b", 0.2489, 0.7552, 0.998], ["O", "2a", 0, 0.2803, 0.5459], ["O", "2a", 0, 0.7591, 0.9039], ["O", "4b", 0.2039, 0.9614, 0.2895], ["O", "4b", 0.2177, 0.4923, 0.2402]], "relaxed_in": "r²SCAN", "starting_structure": "a calculated one from the Open Quantum Materials Database", "slab": {"atoms": 60, "thickness_A": 24.2, "surface_cell": {"a": 5.72, "b": 5.79, "gamma": 90.0}}}, "ground_state": {"method": "r²SCAN", "program": "dft", "energy_above_hull_meV_per_atom": 46, "magnetic_order": "none"}, "notes_on_the_results": {"notes": ["The cut breaks 12.1 Ba–O (2.66 to 3.12 Å), 9.1 Ca–O (2.48 to 2.94 Å) and 6.0 Sn–O (2.06 to 2.08 Å) bonds per nm², for the two new faces together."]}, "run_times": {"this_property": ["The learned potential PET-OMat, first guess at the structure, which DFT may not use (20 atoms): 15 s on 4 vCPUs (AMD EPYC).", "The learned potential PET-OMat, screening and relaxations of candidate slabs, 4 runs (at most 128 atoms): from 2.0 min (1 face) to 9.6 min (12 faces) on 16 vCPUs (AMD EPYC), summing to 17 min.", "r²SCAN relaxation in a fixed cell, 4 runs (cell with vacuum): from 15 s (40 atoms, 9 k-points, 6 steps) to 79 s (60 atoms, 9 k-points, 5 steps) on 16 vCPUs, summing to 2.6 min.", "r²SCAN single point, 6 runs: from 16 s (20 atoms, 60 k-points) to 1.7 min (40 atoms, 6 k-points, cell with vacuum) on 4 vCPUs (Intel Xeon), summing to 4.0 min.", "r²SCAN single point, 12 runs: from 9 s (40 atoms, 9 k-points, cell with vacuum) to 5.5 min (100 atoms, 49 k-points, cell with vacuum) on 16 vCPUs, summing to 16 min.", "r²SCAN single point with band energies, 2 runs (60 atoms, cell with vacuum): 48 s (12 k-points, bands at 22 k-points) and 2.3 min (16 k-points, bands at 38 k-points) on 16 vCPUs.", "r²SCAN single point with band energies, 2 runs (20 atoms, bands at 1 k-point): 21 s (32 k-points) and 23 s (36 k-points) on 4 vCPUs (Intel Xeon).", "HSE06 single point with band energies (20 atoms, 32 k-points, bands at 1 k-point): 47 s on 16 vCPUs (AMD EPYC).", "HSE06 single point, 2 runs (40 atoms, cell with vacuum): 1.9 min (6 k-points) and 3.2 min (9 k-points) on 16 vCPUs (Intel Xeon).", "Together these used 12 vCPU-hours.", "These runs were for 5 cuts of its faces together."]}}